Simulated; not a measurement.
{"formula": "Sr2PdCu6Si", "space_group": "R-3m", "property": "orbital make-up of the electronic states", "method": {"name": "r²SCAN, with Löwdin's projections of the states", "program": "our DFT code", "known_error": "In our tests on 61 crystals, our DFT code and VASP agreed within 0.05 eV on a centre and 1 point on a share nine times in ten, but another choice of orbitals often changes a share by 10 to 60% of itself, and typically moves a centre by 0.1 eV, or by 0.3 for an early metal's d and 0.7 for a metal's p."}, "notes": ["Our DFT code projects the states on free atoms' orbitals, made orthogonal by Löwdin's method, and our own script averages over energy, so counts and shares are approximate.", "A shell's centre is the mean energy of the middle 80% of its filled states, over all its element's atoms, and its marks are the means around their 10% and 90% points. Its count includes its share of the bonds, so a formally empty shell has one too.", "Energies are from the Fermi level, and states are counted down to −12 eV, or −17 for Si 3p. A shell may have gaps between its marks, so its centre is a mean and needn't be a level. Weight in a distant band can pull a mark far out, and the centre too.", "Densities of states are of both spins, and are converged to about 5%, except beside narrow peaks and in dips. Those at the Fermi level are averaged over about 0.1 eV, so beside a steep edge they take in its tail.", "The empty d shell of Sr is projected on for the shares, and not for the counts.", "The d shell of Sr is wide enough to take in part of the neighbours' states, so its weight at the Fermi level can be too high."], "caution": "Some of these results are doubtful; see the notes after them.", "values": {"filled_shells": {"Pd 4d": {"electrons_per_atom": 9.6, "centre_eV": -2.98, "lower_mark_eV": -4.5, "upper_mark_eV": -1.7}, "Cu 3d": {"electrons_per_atom": 9.8, "centre_eV": -3.24, "lower_mark_eV": -4.3, "upper_mark_eV": -2.2}, "Si 3p": {"electrons_per_atom": 3.8, "centre_eV": -3.63, "lower_mark_eV": -6.2, "upper_mark_eV": -0.8}}, "states_at_the_fermi_level_per_eV_per_atom": 0.36, "mean_states_per_eV_per_atom_in_ranges_from_the_fermi_level": {"−1.5 to 0 eV": 0.33, "−0.3 to 0 eV": 0.36, "0 to 0.3 eV": 0.43, "0 to 1.5 eV": 0.46}, "shares_at_the_fermi_level_percent": {"Sr 4d": 23, "Cu 3d": 16, "Si 3p": 11, "Pd 4d": 6, "the rest": 44}, "states_at_the_fermi_level_per_eV_per_atom_of_its_element": {"Sr 4d": 0.41, "Pd 4d": 0.23, "Cu 3d": 0.093, "Si 3p": 0.39}}, "structure": {"cell": {"a": 6.177, "c": 16.858}, "sites": [["Sr", "6c", 0, 0, 0.2925], ["Pd", "3a", 0, 0, 0], ["Cu", "18h", 0.1312, 0.8688, 0.1248], ["Si", "3b", 0, 0, 0.5]], "relaxed_in": "r²SCAN", "starting_structure": "a calculated one from the Alexandria database"}, "ground_state": {"method": "r²SCAN", "program": "our DFT code", "energy_above_hull_meV_per_atom": 94, "magnetic_order": "none"}, "notes_on_the_results": {"notes": ["Within 1.5 eV of the Fermi level the density of states, per eV and atom and averaged over about 0.1 eV, is highest (0.70) at the lower end of that range. Within 1.5 eV of the Fermi level it is lowest (0.13) at −0.60 eV.", "The rest of the states lies in shells that aren't named, such as most elements' outer s, or in no orbital, as between the atoms. At the Fermi level it is so large that the named shells are a poor description. Most metals' empty p shells aren't projected on, so their neighbours' counts and shares take in part of that weight."]}, "run_times": {"this_property": ["Our DFT code, r²SCAN single point with density of states, 2 runs (10 atoms, 7×7×7 k-mesh, 13×13×13 k-mesh for the density of states): 17 to 18 s each on 16 vCPUs (AMD EPYC).", "Of these, the runs added for the analysis of the shells (methods run: r²SCAN) used 4.5 vCPU-minutes.", "Of these, the runs added for the analysis of the Fermi level (methods run: r²SCAN) used 4.8 vCPU-minutes.", "A calculation may also rest on runs that weren't added for it."]}}